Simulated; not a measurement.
{"formula": "Y2Sc4Al3C3", "space_group": "C2/c", "property": "relaxed structure and formation energy", "method": {"name": "r²SCAN", "program": "dft", "known_error": "On alloys and other crystals with few anions or none in our tests, it missed measured formation enthalpies by 0.05 eV per atom and volumes by 1.5% on average."}, "notes": ["A learned potential took the relaxation's first steps, and DFT finished it. No distortion of lower symmetry was looked for, except any that an order of spins or orbitals brings, so the crystal may be unstable against one.", "The hull is built from a list of measured and predicted phases of these elements, in the same method. Most of those were relaxed by a learned potential and then loosely by DFT, which in a few left the potential's cell as it was.", "In our tests the cohesive energies of 22 transition metals missed by 0.4 eV per atom on average, and a compound carries its elements' errors in proportion.", "The states at the Fermi level are averaged over about 0.1 eV.", "A label such as Sc1 counts that element's sites, in the structure's order.", "No start had opposed spins.", "Our list of phases has no other structure of this formula, so none was compared."], "caution": "Some of these results are doubtful; see the notes after them.", "structure": {"cell": {"a": 10.12, "b": 5.843, "c": 15.263, "beta": 102.94}, "sites": [["Y", "8f", 0.0468, 0.0824, 0.895], ["Sc", "8f", 0.1092, 0.4121, 0.0771], ["Sc", "8f", 0.2265, 0.4185, 0.4229], ["Al", "4e", 0, 0.4221, 0.25], ["Al", "8f", 0.2467, 0.1619, 0.2501], ["C", "4c", 0.25, 0.25, 0], ["C", "8f", 0.0848, 0.2544, 0.4998]], "relaxed_in": "r²SCAN", "before_relaxation": {"source": "a calculated one from the Open Quantum Materials Database", "space_group": "C2/c", "cell": {"a": 10.135, "b": 5.849, "c": 15.235, "beta": 102.89}, "sites": [["Y", "8f", 0.0471, 0.0827, 0.8943], ["Sc", "8f", 0.109, 0.4123, 0.0773], ["Sc", "8f", 0.2264, 0.4183, 0.4227], ["Al", "4e", 0, 0.4211, 0.25], ["Al", "8f", 0.2476, 0.163, 0.25], ["C", "4c", 0.25, 0.25, 0], ["C", "8f", 0.0847, 0.2541, 0.5]]}}, "values": {"formation_energy_eV_per_atom": -0.559, "energy_above_hull_meV_per_atom": 69, "cohesive_energy_eV_per_atom": 5.39, "band_gap_eV": 0.0, "states_at_fermi_level_per_eV_per_atom": 0.49, "unenhanced_sommerfeld_coefficient_mJ_per_K2_per_mol_of_atoms": 1.15, "density_g_per_cm3": 3.58, "volume_Å3_per_atom": 18.32, "magnetic_order": "ferromagnetic", "kind_of_order_is_decided_in_this_method": false, "net_moment_μB_per_formula_unit": 0.98, "dimensions_of_bonding": 3, "is_polar": false, "nearest_neighbours_Å": {"Sc–C": 2.25, "Y–C": 2.51, "Al–Al": 2.92}, "neighbours": {"Y": "3 C at 2.51 Å, 8 Sc at 3.32 to 3.42 Å, 6 Al at 3.58 to 3.68 Å and 1 Y at 3.67 Å", "Sc1 and Sc2": "3 C at 2.25 to 2.26 Å, 5 Sc at 3.02 to 3.40 Å, 3 Al at 3.06 to 3.08 Å and 4 Y at 3.32 to 3.42 Å", "Al1 and Al2": "4 Al at 2.92 Å, 4 Sc at 3.06 to 3.08 Å and 4 Y at 3.58 to 3.68 Å", "C1 and C2": "4 Sc at 2.25 to 2.26 Å and 2 Y at 2.51 Å [CSc₄Y₂ octahedron, angles 84 to 98°]"}, "lowest_mixture_of_other_formulas": [{"formula": "Sc5Al3C4", "space_group": "P4/mbm", "share_of_atoms": 0.462, "formation_energy_eV_per_atom": -0.649, "structure_is_by_analogy": true}, {"formula": "Y3AlC", "space_group": "Pm-3m", "share_of_atoms": 0.246, "formation_energy_eV_per_atom": -0.534, "structure_is_from": "the Materials Project"}, {"formula": "Sc3AlC", "space_group": "Pm-3m", "share_of_atoms": 0.235, "formation_energy_eV_per_atom": -0.695, "structure_is_from": "the Materials Project"}, {"formula": "YAl2", "space_group": "Fd-3m", "share_of_atoms": 0.058, "formation_energy_eV_per_atom": -0.581, "structure_is_from": "the Materials Project"}], "energy_above_that_mixture_meV_per_atom": 69}, "notes_on_the_results": {"notes": ["The formation energy is relative to hcp Y (ferromagnetic in r²SCAN, unlike the real metal; the moments lower it by about 40 meV per atom), hcp Sc (ferromagnetic in r²SCAN, unlike the real metal; the moments lower it by about 40 meV per atom), fcc Al and graphite.", "The magnetic order is undecided, since the lowest states are too close to rank with confidence. DFT often gives a metal weak moments that the real one lacks, so this one's may not be real."]}, "run_times": {"relaxation_and_ground_state": ["The learned potential PET-MAD, first guess at the structure, which DFT may not use (24 atoms): 11 s on 4 vCPUs (AMD EPYC).", "r²SCAN single point, 6 runs (24 atoms): from 12 s (225 k-points) to 78 s (225 k-points, spin-polarised) on 16 vCPUs, summing to 3.3 min.", "r²SCAN relaxation, 2 runs (24 atoms): 75 s (90 k-points, 6 steps) and 2.9 min (98 k-points, spin-polarised, 7 steps) on 16 vCPUs.", "r²SCAN single point with band energies (24 atoms, 225 k-points, bands at 164 k-points, spin-polarised): 2.6 min on 16 vCPUs (Intel Xeon).", "Together these used 2.7 vCPU-hours."]}}